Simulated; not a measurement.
{"formula": "SrCr(PO4)2", "space_group": "P-1", "property": "magnetic ground state among collinear orders", "method": {"name": "r²SCAN+U (U = 1 eV on Cr)", "program": "dft", "known_error": "On oxides and halides with a U in our tests, it told rightly whether a magnet has a net moment or is an antiferromagnet in 158 of 184, missed measured ordered moments by 0.3 μB on average, and gave an order to 10 of 11 that really have none. Its competing phases and elements may have used any of our builds. Put on one zero, their energies agreed within 0.13 meV per atom in nine of ten, but about one magnetic run in fifty ended in another state."}, "notes": ["The moments are spins alone, and a site's is that within a sphere whose radius is about 0.4 of its atom's shortest bond.", "A label such as O2 counts that element's sites, in the structure's order."], "caution": "Some of these results are doubtful; see the notes after them.", "structure": {"cell": {"a": 5.379, "b": 6.861, "c": 9.007, "alpha": 107.97, "beta": 99.97, "gamma": 99.24}, "sites": [["Sr", "2i", 0.2836, 0.2519, 0.0391], ["Cr", "2i", 0.3554, 0.6526, 0.4291], ["P", "2i", 0.1337, 0.4576, 0.6927], ["P", "2i", 0.3885, 0.9603, 0.2425], ["O", "2i", 0.0424, 0.7559, 0.4233], ["O", "2i", 0.084, 0.4115, 0.3085], ["O", "2i", 0.127, 0.9376, 0.1392], ["O", "2i", 0.2518, 0.4845, 0.8638], ["O", "2i", 0.4141, 0.7441, 0.2668], ["O", "2i", 0.358, 0.5235, 0.6138], ["O", "2i", 0.398, -0.0274, 0.8316], ["O", "2i", 0.4215, 0.1249, 0.4124]], "relaxed_in": "r²SCAN+U (U = 1 eV on Cr)", "starting_structure": "a calculated one from the Materials Project"}, "values": {"magnetic_order": "ferromagnetic", "kind_of_order_is_decided_in_this_method": false, "net_moment_μB_per_formula_unit": 2.0, "magnetisation_T": 0.15, "site_moments_μB": {"Cr": 1.75, "O2": -0.05, "O5": -0.04, "O8": -0.05}, "list_of_orders": [{"order": "parallel spins", "energy_meV_per_magnetic_atom": 0}, {"order": "spins opposed in none of the Cr–Cr pairs at 3.23 Å, none at 4.63 Å and all at 7.48 Å", "energy_meV_per_magnetic_atom": 0.1}, {"order": "spins opposed in all of the Cr–Cr pairs at 3.23 Å, all at 4.63 Å and all at 7.48 Å", "energy_meV_per_magnetic_atom": 0.5}, {"order": "spins opposed in all of the Cr–Cr pairs at 3.23 Å, all at 4.63 Å and none at 7.48 Å", "energy_meV_per_magnetic_atom": 0.6}]}, "ground_state": {"method": "r²SCAN+U", "program": "dft", "energy_above_hull_meV_per_atom": 113}, "notes_on_the_results": {"notes": ["By their coarse meshes of k-points, the list's energies can be several meV off.", "The lowest orders that were compared lie within 1 meV per magnetic atom of each other, so in this method the crystal would order only below about 10 K, if at all, unless other pairs of spins couple more strongly.", "The crystal's relaxation moved far from the starting structure.", "Another structure of this formula, one from OQMD in space group C2/m, lies 103 meV per atom below the crystal.", "The magnetic order is undecided, since the lowest states are too close to rank with confidence. One of them has opposed spins and no net moment, and the values are for another.", "This is the lowest state found from 18 collinear starts. The list's distances and energies, per Cr, are from rougher runs with fewer k-points, on the structure relaxed from parallel spins. With the full k-points, and relaxed only where that promised a gain, the best other state lies 0.1 meV per Cr higher. The gap depends on the order: in r²SCAN+U and on the same k-points, another state, with opposed spins and no net moment, has a gap that is 0.05 eV wider. In the rougher runs, an opposed order at +1.0 meV per Cr has a gap in r²SCAN+U that is 0.11 eV wider than parallel spins'. The list leaves out further states, from +0.6 up.", "The electrons with a U may settle in several states, and this is the lowest that a search found in this cell.", "In our tests on oxides of tetravalent or pentavalent Cr, so narrow a gap in r²SCAN with a U was typically a quarter of HSE06's. So it may be several times too narrow, though the only one that we could set against measurement was too wide."]}}